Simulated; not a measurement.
{"fragment": "Al(C2H5)2", "formula": "AlC4H10", "face": "η₂-CuAl(001)", "about": "Part of a network of reactions for the thermal atomic layer deposition of CuAl on itself. The slab was cut from the crystal at rev-vdW-DF2's lattice (a = 12.064, b = 4.085, c = 6.914 Å), and is 11.3 Å thick, with its lowest 70% of atoms held and Al and Cu outermost. That cell is monoclinic, with β = 124.9°. In rev-vdW-DF2 it had the lowest surface energy of 43 endings of 6 low-index faces that aren't polar, each in its smallest cell, at chemical potentials midway between those of the film's equilibria with its two neighbouring solids. In rev-vdW-DF2's tests of this slab with Cl, CO and an adatom, a finer k-mesh than the energies' moved an energy of adsorption by up to 0.02 eV (1.6%), a wider cell (where the site was the same) by 0.01 eV (1.1%), and more held layers by 0.05 eV (3.6%), where the percentages are of those energies' mean size. The film is taken to be this form of the crystal, though it may grow in another, or be amorphous.", "method": "Plane-wave PAW DFT. rev-vdW-DF2 made the structures and vibrations, from starts that learned potentials proposed, and r²SCAN+rVV10, optB88-vdW and RPBE are single points on those structures. optB88-vdW is close kin to rev-vdW-DF2, so their agreement shows little, and RPBE has no dispersion, so it binds large fragments too weakly. A star marks what is adsorbed. Each fragment is alone in its cell on a clean face, where a film that grows is crowded and rough. Energies are electronic, with no zero-point energy unless they say so. The slab is Al60Cu55, with its lowest 80 atoms held, in a cell of 1.23 nm² by 30 Å, with a dipole correction. Its k-mesh is 2×2 shifted for structures and 3×3 shifted for energies, which are extrapolated from a Gaussian smearing of 0.2 eV. Each energy had a search for lower electronic states. rev-vdW-DF2's also tested for a magnet, and the other methods have spin only where it found one. Free molecules and solids were relaxed in rev-vdW-DF2 too, in cells and meshes of their own, and each method has one cutoff for them and the slab. Atoms count as bonded within 1.22 times the sum of their covalent radii plus 0.1 Å, and hollows of different stacking aren't told apart. Wavenumbers are with the slab held still, so by the reduced mass the stretch of a bond to one of its atoms is too low, by up to about half where that atom is much the lighter.", "search": "The learned potential PET-MAD relaxed 112 starts, which were made by docking it at random sites. It then tried 96 changes to the lowest. Another learned potential relaxed 144 more starts. DFT relaxed 5 of the proposed structures.", "known_errors": ["Against 9 binding energies of H, O and small molecules on Ru, Rh and Ir, derived from measurements, the mean absolute error was 0.33 eV (29% of the mean size) in rev-vdW-DF2, 0.49 (43%) in r²SCAN+rVV10, 0.33 (29%) in optB88-vdW and 0.29 (25%) in RPBE. In rev-vdW-DF2, all of them were too strong. RPBE's error is mostly that of NH₃ and two alkanes, which it binds too weakly or not at all. In rev-vdW-DF2, 7 differences between them of over 0.2 eV (0.61 on average) were 25% off, and 100% had the right sign. So rev-vdW-DF2 missed our pass mark (0.2 eV and 25%, with differences under 50% off and 85% right in sign). Trends between faces are barely tested. No measured case had a halogen, a precursor or a large ligand, or was on Mo or a compound.", "In all 26 whole reactions that were checked against tabulated enthalpies (of metal halides, carbonyls and RuO₄), all four methods put the way from the gaseous precursor to the film too far uphill, by a mean 1.6 to 1.9 eV a molecule (47% to 57% of the mean size). Their spread doesn't show this error, and how it's shared among the steps is unknown.", "A random 75 early fragments were searched again, about three times as hard and from another seed. In rev-vdW-DF2 that found a state over 0.1 eV lower (3% of a mean formation energy) in 6 of them, by at most 0.8 eV. The larger ones among them had had about 50 to 65 starts on PET-MAD, where later ones have 112."], "formation_energy_eV": {"reaction": "Al(solid) + 4 CH4(g) → Al(C2H5)2* + 3 H2(g)", "rev-vdW-DF2": 1.87, "r²SCAN+rVV10": 2.1, "optB88-vdW": 1.69, "RPBE": 3.07, "range": "1.38 eV, 63% of their mean size (0.41 eV without RPBE)", "signs": "agree"}, "in_rev-vdW-DF2": {"bonded": "Al to 3 Al and 2 Cu; C to 1 Al", "bonds_to_the_slab_Å": {"Al1–Al(s)": [2.61, 2.61, 2.94], "Al1–Cu(s)": [2.66, 2.71], "C2–Al(s)": [2.21]}, "own_bonds_Å": {"Al1–C2": 2.19, "C2–C5": 1.53, "Al1–C9": 2.0, "C9–C12": 1.53}, "bader_charge_e": "not given, as its basins were doubtful", "work_function_eV": {"clean": 4.09, "with_it": 3.93}, "d_band_centre_of_the_bonded_atoms_when_clean_eV": -3.68, "largest_move_of_a_slab_atom_Å": 0.36, "wavenumbers_cm-1": "45 62 71 92 118 138 148 156 184 226 236 269 300 387 483 563 598 869 898 929 935 977 984 1152 1159 1188 1209 1356 1362 1368 1387 1437 1441 1444 1453 2858 2895 2902 2921 2929 2950 2972 2985 2986 3001", "structure_Å": "Al1 0.00 0.00 1.46; C2 -1.64 1.22 2.25; H3 -2.70 1.36 1.96; H4 -1.73 0.24 2.78; C5 -1.20 2.31 3.24; H6 -0.15 2.20 3.53; H7 -1.82 2.29 4.15; H8 -1.31 3.31 2.78; C9 1.21 -0.33 3.01; H10 1.67 0.62 3.33; H11 2.04 -0.96 2.64; C12 0.51 -1.03 4.19; H13 0.06 -1.99 3.88; H14 1.21 -1.24 5.01; H15 -0.30 -0.42 4.61; Cu(s) 0.05 0.07 -1.21; Al(s) -1.36 1.81 0.15; Al(s) 2.35 -0.21 -0.30; Cu(s) 1.21 1.94 -0.01; Al(s) -1.12 -2.00 0.21"}, "run_times": ["a search for a fragment's poses with the learned potential PET-MAD (130 atoms): 1,194 s on 16 vCPUs (AMD EPYC).", "relaxations with a learned potential, and not DFT (130 atoms): 41 s on one shared H100.", "rev-vdW-DF2 relaxation of a slab, 6 runs (115 to 130 atoms): 109 to 881 s each on 16 vCPUs (AMD EPYC, Intel Xeon).", "rev-vdW-DF2 single point on a slab, with a search for lower electronic states, 3 runs (115 to 130 atoms): 36 to 611 s each on 16 vCPUs (AMD EPYC, Intel Xeon).", "r²SCAN+rVV10 single point on a slab, with a search for lower electronic states, 2 runs (115 to 130 atoms): 228 to 700 s each on 16 vCPUs (AMD EPYC, Intel Xeon).", "optB88-vdW single point on a slab, with a search for lower electronic states, 2 runs (115 to 130 atoms): 135 to 136 s each on 16 vCPUs (Intel Xeon).", "RPBE single point on a slab, with a search for lower electronic states, 2 runs (115 to 130 atoms): 85 to 112 s each on 16 vCPUs (AMD EPYC, Intel Xeon).", "rev-vdW-DF2 force constants of an adsorbate by finite differences in the DFT code, 3 runs (130 atoms): 1,689 to 2,406 s each on 16 vCPUs (AMD EPYC, Intel Xeon)."]}